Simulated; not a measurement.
{"formula": "ScAuGe", "space_group": "P6_3mc", "property": "electric field gradients and quadrupole couplings", "method": {"name": "r²SCAN", "program": "dft", "known_error": "These runs use's own PAW data, which differ from the ground state's."}, "notes": ["The gradients are for atoms at rest. Vzz is the tensor's principal value of largest size. A coupling is the size of eQVzz/h, for the isotope's tabulated quadrupole moment Q (Stone, IAEA, INDC(NDS)-0833, 2021).", "Spin–orbit coupling is left out, which can move the gradients at and beside Au. In our tests it moved some heavy elements' by next to nothing, and Bi's in Bi₂Se₃ by over half."], "caution": "Some of these results are doubtful; see the notes after them.", "values": {"sites": {"Sc": {"Vzz_1e21_V_per_m2": 0.06, "asymmetry": 0.0, "isotope": "45Sc", "quadrupole_coupling_size_MHz": 0.299, "highest_NQR_line_MHz": 0.064}, "Au": {"Vzz_1e21_V_per_m2": 4.91, "asymmetry": 0.0, "Vzz_axis": "along c (towards a neighbouring Ge)", "isotope": "197Au", "quadrupole_coupling_size_MHz": 64.9, "highest_NQR_line_MHz": 32.5}, "Ge": {"Vzz_1e21_V_per_m2": 5.96, "asymmetry": 0.0, "isotope": "73Ge", "quadrupole_coupling_size_MHz": 28.3, "highest_NQR_line_MHz": 4.71}}}, "structure": {"cell": {"a": 4.324, "c": 6.913}, "sites": [["Sc", "2a", 0, 0, 0], ["Au", "2b", "1/3", "2/3", 0.195], ["Ge", "2b", "1/3", "2/3", 0.7979]], "relaxed_in": "r²SCAN", "starting_structure": "a measured one from the Crystallography Open Database"}, "ground_state": {"method": "r²SCAN", "program": "dft", "energy_above_hull_meV_per_atom": 0, "magnetic_order": "none"}, "notes_on_the_results": {"notes": ["By Löwdin's projections in the DFT code, Au's d orbitals hold 9.55 electrons, and dxy + dx²−y² − (dxz + dyz)/2 − dz² is −0.06, with z along the axis of Vzz. These counts move charge from anions to cations, so they compare only between sites with like neighbours, and to about 0.03 electron. A positive imbalance makes Vzz more positive, but uneven p orbitals, which aren't counted, often outweigh it.", "The gradient at Au is less sure than the known error says. Those of linear gold(I) were 11 to 38% too small, and those of square-planar gold(III) up to 1.9 mm/s off, most of all where the measured one is near zero.", "At Sc and Ge, a coarser mesh of k-points may change the gradient by up to a quarter, or by 0.04 × 10²¹ V/m² where it is small."]}, "run_times": {"this_property": ["r²SCAN single point with electric field gradients (6 atoms, 4,332 k-points): 83 s on 4 vCPUs (Intel Xeon).", "r²SCAN single point with electric field gradients on a coarser k-mesh as a check (6 atoms, 2,025 k-points): 40 s on 4 vCPUs (Intel Xeon).", "r²SCAN single point (6 atoms, 1,008 k-points): 24 s on 4 vCPUs (Intel Xeon).", "Together these used 9.8 vCPU-minutes."]}}